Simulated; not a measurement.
{"formula": "Ti2InC", "space_group": "P6_3/mmc", "property": "the elastic constants, and the bulk, shear and Young's moduli, in a hybrid", "method": {"name": "small strains in a hybrid, starting from the crystal as relaxed in r²SCANh", "program": "dft", "run_in": "r²SCANh", "as_run": ["The DFT code strained the relaxed crystal in r²SCANh. Its stresses are corrected for a coarse k-mesh by runs of r²SCAN. r²SCAN has next to no gap there, so that correction is rough. With unscreened exchange a metal's shear constants may be further off."], "in_general": "The crystal is strained slightly along each independent direction, in the hybrid that relaxed it and its own magnetic order. Each cell's atoms are relaxed on a coarse k-mesh, and r²SCAN's change of stress on a fine one corrects for that, except in a magnetic or correlated insulator, or where a strain nearly closes r²SCAN's gap. The moduli are Hill's means at 0 K. The DFT code relaxes the crystal and each strained cell's atoms, and gives the stresses. Our own scripts combine them and fit the constants.", "caveats": ["Those differ slightly, which adds to the error of any difference between the runs, and can by itself fail a check."]}, "caution": "Some of these results are doubtful; see the notes after them.", "values": {"bulk_modulus_in_GPa": 144, "shear_modulus_in_GPa": 111, "Young's_modulus_in_GPa": 265}, "structure": {"cell": {"a": 3.122, "c": 14.12}, "sites": [["Ti", "4f", "1/3", "2/3", 0.5783], ["In", "2c", "1/3", "2/3", 0.25], ["C", "2a", 0, 0, 0]], "relaxed_in": "r²SCANh", "starting_structure": "a calculated one from the Materials Project"}, "notes_on_the_results": {"notes": ["The DFT code strained the relaxed crystal in r²SCANh. Its stresses are corrected for a coarse k-mesh by runs of r²SCAN. r²SCAN has next to no gap there, so that correction is rough. With unscreened exchange a metal's shear constants may be further off.", "Elastic constants in GPa (atoms relaxed under strains of about 2%, x along a and y in the plane of a and b): C₁₁ = 320, C₁₂ = 74.4, C₁₃ = 57.5, C₃₃ = 278, C₄₄ = 97.3.", "A polycrystal, by Hill's mean: bulk modulus 144 GPa, shear modulus 111 GPa, Young's modulus 265 GPa, Poisson's ratio 0.19.", "With 162 k-points on the coarse mesh in place of 128, the bulk and shear moduli are 143 and 113 GPa, and single strains' stiffnesses move by up to 3%.", "Held at the hybrid's lattice and not its own, and with its atoms relaxed, r²SCAN gives a bulk modulus of 143 GPa and a shear modulus of 108 GPa."], "on_the_method": {"caveats": ["With 162 k-points on the coarse mesh in place of 128, the bulk and shear moduli are 143 and 113 GPa, and single strains' stiffnesses move by up to 3%."]}}, "run_times": {"this_calculation": ["r²SCAN relaxation in a fixed cell for the elastic constants, 5 runs (8 atoms, 2,420 k-points): from 14 s (3 steps) to 1.9 min (4 steps) on 16 vCPUs, summing to 4.4 min.", "r²SCANh relaxation in a fixed cell for the elastic constants, 4 runs (8 atoms, 128 k-points, 4 steps): 66 s to 3.5 min each on 16 vCPUs, summing to 9.1 min.", "r²SCAN single point for the elastic constants, 8 runs (8 atoms): from 7 s to 12 s (both of those: 162 k-points) on 4 vCPUs (Intel Xeon), summing to 72 s.", "r²SCAN single point for the elastic constants, 2 runs (8 atoms, 2,420 k-points): 24 s each on 4 vCPUs (Intel Xeon).", "r²SCAN single point for the elastic constants, 2 runs (8 atoms, 2,420 k-points): 29 to 32 s each on 16 vCPUs (Intel Xeon).", "r²SCANh single point for the elastic constants, 4 runs (8 atoms, 162 k-points): 36 to 73 s each on 16 vCPUs, summing to 3.6 min.", "Together these used 5.0 vCPU-hours."]}}